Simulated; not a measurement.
{"formula": "Zn2GaAsO6", "space_group": "C2/c", "property": "refractive index and optical absorption", "method": {"name": "r²SCAN by independent particles, moved to HSE06's gap, without excitons, local fields, phonons or spin–orbit coupling", "program": "dft", "known_error": "In our tests on 54 crystals with direct gaps over 1.2 eV, it missed the refractive index measured below the gap by 3% on average, while Abbe numbers were about a quarter too high, and absorption near the edge was often only half the measured."}, "notes": ["The onsets share the error of HSE06's gap. In our tests on 31 oxides and halides of Zn, Cd, Ga, In, Ge, Sn or Sb, HSE06's gap was nearly always narrower than the measured one, by 0.55 eV on average.", "The remaining notes are on the crystal's structure and ground state.", "The gap in r²SCAN is typically 20 to 30% too narrow, by our tests."], "structure": {"cell": {"a": 9.515, "b": 8.683, "c": 5.108, "beta": 97.12}, "sites": [["Zn", "8f", 0.1846, 0.0968, 0.293], ["Ga", "4e", 0, 0.4123, 0.25], ["As", "4e", 0, 0.7642, 0.25], ["O", "8f", 0.102, 0.2611, 0.0728], ["O", "8f", 0.1066, 0.4097, 0.6214], ["O", "8f", 0.123, 0.1034, 0.6436]], "relaxed_in": "r²SCAN", "starting_structure": "a calculated one from the Alexandria database"}, "values": {"refractive_index_at_long_wavelengths": 1.9, "electronic_permittivity": 3.63, "refractive_index_at_589_nm": 1.94, "refractive_index_at_589_nm_by_polarisation": {"along a": 1.92, "along b": 1.95, "perpendicular to the ab plane": 1.95}, "birefringence_at_long_wavelengths": 0.036, "birefringence_at_589_nm": 0.035, "abbe_number": 37, "onset_of_direct_absorption_at_1_per_μm_eV": 4.01, "onset_above_band_gap_eV": 0.09, "onset_of_direct_absorption_at_10_per_μm_eV": 4.89, "direct_absorption_at_589_nm_per_μm": 0, "efficiency_of_an_ideal_solar_cell_0.5_μm_thick_by_direct_absorption_percent": 0.0}, "ground_state": {"method": "r²SCAN", "program": "dft", "energy_above_hull_meV_per_atom": 37, "magnetic_order": "none"}, "notes_on_the_results": {"notes": ["Every transition is moved up by 1.26 eV, which makes the least direct gap 3.96 eV, as in HSE06. The band gap in HSE06 is 3.92 eV, and without phonons nothing is absorbed between the two.", "The transition across r²SCAN's least direct gap, at Γ, is allowed: its Kane energy 2|p|²/m is 2.18 eV, as a mean over polarisations.", "Some polarisation reaches 1 per μm at 3.96 eV, and at 4.26 eV all of them do, a spread of 0.30 eV. The first polarisation lies at 20° from a and the last at 12° from c, 89° apart.", "Up to 11 eV, the mean ε₂, smoothed, has a peak of 1.5 at 6.3 eV."]}, "run_times": {"this_property": ["HSE06 single point with band energies (20 atoms, 54 k-points, bands at 7 k-points): 40 s on 16 vCPUs (AMD EPYC).", "r²SCAN single point with independent-particle optics, 2 runs (20 atoms, 90 k-points): 29 s (1 k-point for the optics, 29 empty bands) and 14 min (51 empty bands) on 4 vCPUs (AMD EPYC).", "Together these used 69 vCPU-minutes."]}}